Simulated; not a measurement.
{"formula": "Zn5SeS4", "space_group": "I-4m2", "property": "point defect", "of": {"defect": "F on S's site", "site": ["S", "4f", 0, 0.5, 0.0489]}, "method": {"name": "r²SCAN supercell at one k-point, searched from several starting structures in PBEsol, corrected for its size, and set against HSE06's band edges", "program": "VASP 6.6.1, with our DFT code for the band edges and the permittivity, and pydefect 0.10.1 for the correction", "known_error": "Twenty donors' levels were 0.15 eV from measured ones on average, but the seven deeper than 0.1 eV were 0.4 off and the worst 1.4; formation energies were 0.5 eV off for Schottky and Frenkel pairs, nearly all in halides, and a like calculation of neutral oxygen vacancies was 0.8 eV off."}, "notes": ["The remaining notes are on the crystal's structure and ground state.", "The gap in r²SCAN is typically 20 to 30% too narrow, by our tests."], "caution": "Some of these results are doubtful; see the notes after them.", "structure": {"cell": {"a": 3.851, "c": 27.201}, "sites": [["Zn", "2a", 0, 0, 0], ["Zn", "4e", 0, 0, 0.1957], ["Zn", "4e", 0, 0, 0.4022], ["Se", "2c", 0, 0.5, 0.25], ["S", "4f", 0, 0.5, 0.0489], ["S", "4f", 0, 0.5, 0.6468]], "relaxed_in": "r²SCAN", "starting_structure": "a calculated one from the Materials Project"}, "values": {"host_band_gap_eV": 3.05, "stable_charges": [1, -1], "transition_levels": [{"charges": "+1/-1", "above_valence_band_eV": 2.31, "below_conduction_band_eV": 0.74}], "formation_energy_with_fermi_level_at_valence_band_top_eV": {"+1": -0.49, "-1": 4.13}, "formation_energy_with_fermi_level_in_mid_gap_eV": 1.03, "growth_for_these_energies": {"favours_the_defect": "most", "chemical_potentials_from_elements_at_0_K_eV": {"F": -3.89, "S": -1.96}, "in_equilibrium_with": ["the phases into which the crystal would decompose, in its place", "elemental Zn", "solid ZnS from the Materials Project", "solid ZnF₂ from the Materials Project"]}}, "ground_state": {"method": "r²SCAN", "program": "our DFT code", "energy_above_hull_meV_per_atom": 6, "magnetic_order": "none"}, "notes_on_the_results": {"notes": ["Charges from +1 to −1 were calculated, in a supercell of 90 atoms whose images lie 11.6 Å apart. There, at one mean-value k-point, away from Γ, VASP relaxed 13 defect structures with PBEsol, and then, with r²SCAN, the best at each charge that the defect held. A relaxation stops, often at its first step in the second functional, once it is predicted to gain under 4 meV more in the first or 8 meV in the second, and that gain is counted. One that runs out of steps may have up to 50 meV left. The size correction (after Kumagai and Oba) uses a static permittivity of 8.7. Of two sites it is on the one that is lowest at a charge of +1, by 0.02 eV in PBEsol. Its other charges were started only there, and on another site its levels may differ.", "Aligned by the mean electrostatic potential, HSE06's valence-band top lies 0.41 eV below r²SCAN's, and its conduction-band bottom 0.20 eV above r²SCAN's, whose gap is 2.44 eV with the supercell's settings. Unless it is said below, a deep level stays put while those edges move, so its depth changes by that edge's shift.", "The level (+1/−1) takes more than one electron at once (negative U), and there the charge 0 lies 0.17 eV higher with its electron self-trapped (and its self-interaction taken out).", "At a charge of +1, it has 2 Zn at 2.05 Å, where S had 4 Zn at 2.34 Å (of which 2 Zn are now 2.90 to 3.23 Å away), and lies 0.5 Å off the site. At a charge of −1, it has 2 Zn at 1.98 Å, where S had 4 Zn at 2.34 Å (of which 2 Zn are now 2.70 to 2.89 Å away), and lies 1.1 Å off the site, and one Zn atom has moved 0.8 Å towards the defect's site.", "These energies put the crystal 6 meV per atom above its competing phases of other formulas, which is within the functional's error, so it is taken as level with them, which narrows the chemical potentials' range or fixes them.", "The following capture's numbers are only for information, and aren't settled, since one of its two states is never stable. At a charge of 0 the defect can capture a hole from the valence-band top, which frees 2.48 eV. The atoms then move, by 8.6 amu^½ Å in mass-weighted distance, and give 1.21 eV to phonons, so the emission peaks at 1.27 eV. Of that relaxation, 0.11 eV is the correction for the cell's size, mostly for the ions' polarisation beyond it. The motion and its forces are only those within the cell. By the forces that set off that motion, the phonons' mean energy is 22 meV, and so the Huang–Rhys factor is 55. That makes the band 0.39 eV wide at half its height in the cold, and 0.61 eV at 300 K. The two states' parabolas cross 0.33 eV up, which is the classical barrier to capture without light. Any error in HSE06's gap passes into these energies. This capture is at the level (+1/0), 2.48 eV above the valence-band top and 0.57 eV below the conduction-band bottom. That isn't among the levels above, since the state at a charge of 0 misses being stable by 0.17 eV where it comes nearest. In that state the electron traps itself. It is shared by two Zn, which close from 4.53 to 3.23 Å and hold 22% and 20% of its orbital.", "With the Fermi level at the valence-band top, the formation energy is 1.99 eV at a charge of 0. By these runs that charge is never stable.", "F₂ is taken as no richer than at 1000 K and 1 bar, and all else is at 0 K. With the Fermi level less than 0.49 eV above the valence-band top its energy is below zero, so it would form until it had pushed the Fermi level back.", "Only the nearest neighbours are listed, so longer bonds may be left out. HSE06 often makes so wide a gap too narrow, by a few tenths of an eV or, in the widest, by over 2 eV, so levels may lie further from one edge or both than is given, and one just inside the true gap may be missed. The edges' error also passes into the formation energies of charged states, and of those with a shallow or localised carrier."]}, "run_times": {"this_property": ["Our DFT code, r²SCAN single point (10 atoms, 49 k-points): 9 s on 4 vCPUs (AMD EPYC).", "Our DFT code, HSE06 single point (10 atoms, 49 k-points): 41 s on 16 vCPUs (AMD EPYC).", "Our DFT code, r²SCAN single point with band energies (10 atoms, 144 k-points, bands at 4 k-points): 14 s on 4 vCPUs (AMD EPYC).", "Our DFT code, r²SCAN DFPT Γ-point phonons, permittivity and Born charges with their ground state (10 atoms, 81 k-points, further k-points of its own for the field's response): 33 s on 16 vCPUs (AMD EPYC).", "pydefect, finite-size charge corrections, 18 runs: 2 to 5 s each on 4 vCPUs (AMD EPYC), summing to 57 s.", "Its runs, timed or not, include those on the perfect crystal, and any on an element, but not those behind its hull of competing phases."]}}